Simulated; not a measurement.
{"formula": "BaCu2GeS4", "space_group": "P3_121", "property": "relaxed structure and ground state", "method": {"name": "vdW-DF2", "program": "VASP 6.6.1", "in_general": "The crystal is relaxed with density functional theory in VASP, a plane-wave PAW code, using vdW-DF2, a nonlocal van der Waals functional, with spin. DFT starts from a learned potential's guess (PET-MAD or PET-OMat) where that lies near the starting structure, and from the starting structure too where the guess goes far. A few collinear magnetic orders are tried wherever a moment survives, and the relaxation keeps the starting symmetry unless such an order lowers it. All this is at 0 K, for perfectly ordered crystals, without zero-point energy, spin–orbit coupling or a Hubbard U. VASP gives the energies, forces and stresses, and our own optimiser moves the atoms and the cell, with the stress corrected for the finite cutoff."}, "structure": {"cell": {"a": 6.447, "c": 16.861}, "sites": [["Ba", "3a", 0.4456, 0, "1/3"], ["Cu", "6c", 0.1329, 0.3316, 0.4418], ["Ge", "3b", 0.2754, 0, "5/6"], ["S", "6c", 0.0296, 0.4989, 0.0554], ["S", "6c", 0.106, 0.7738, 0.5014]], "relaxed_in": "vdW-DF2", "starting_structure": "a measured one from the Crystallography Open Database", "before_relaxation": {"space_group": "P3_1", "cell": {"a": 6.215, "c": 15.534}, "sites": [["Ba", "3a", 0, 0.4363, 0], ["Cu", "3a", 0.0746, 0.4109, 0.7561], ["Cu", "3a", 0.4083, 0.075, 0.9097], ["Ge", "3a", 0, 0.286, 0.4991], ["S", "3a", 0.0379, 0.5199, 0.3892], ["S", "3a", 0.0931, 0.7626, 0.8316], ["S", "3a", 0.3298, 0.2375, 0.5051], ["S", "3a", 0.5166, 0.037, 0.2816]]}}, "values": {"volume_Å3_per_atom": 25.29, "density_g_per_cm3": 3.82, "formation_energy_eV_per_atom": -0.93, "band_gap_eV": 1.17, "least_direct_gap_eV": 1.4, "magnetic_order": "none"}, "measured": ["The calculation began from the structure of COD 7221250 (Zeitschrift für Naturforschung B 34, 386, 1979)."], "notes_on_the_results": {"notes": ["Relaxed BaCu₂GeS₄: space group P3_121, 24 atoms in the primitive cell, 25.29 Å³ per atom, 3.82 g/cm³", "The crystal began in space group P3_1 with 24 atoms in the primitive cell, and ended within 0.03 Å of this higher symmetry.", "Neighbours: Ba has 8 S at 3.35 to 3.43 Å. Cu has 4 S (2 at 2.24, 1 at 3.11 and 1 at 3.23 Å, the nearest two 174° apart) and 1 Cu at 2.96 Å [CuS₄, with angles of 81 to 174°; 2 more S at 3.62 to 3.65 Å]. Ge has 4 S (2 at 2.31 and 2 at 2.32 Å) [GeS₄ tetrahedron, angles 106 to 114°]. S1 has 2 Cu at 2.24 and 3.23 Å, 1 Ge at 2.31 Å and 2 Ba at 3.35 and 3.39 Å. S2 has 2 Cu at 2.24 and 3.11 Å, 1 Ge at 2.32 Å and 2 Ba at 3.36 and 3.43 Å. The shortest Cu–Ge distance is 3.50 Å.", "DFT ends in this structure both from the starting structure and from a learned potential's guess.", "Formation energy: −0.930 eV per atom, from bcc Ba (space group Im-3m), fcc Cu (space group Fm-3m), Ge (space group Fd-3m) and orthorhombic S₈ (space group Fddd).", "Magnetism: no moments survive from a start with parallel spins.", "Band gap (vdW-DF2): 1.17 eV, indirect, from M to Γ. The least direct gap is 1.40 eV, at a point near k = (0, 0, 0.17). Here k is in the reciprocal axes of the conventional cell."], "on_the_method": {"caveats": ["It was published in P3₁, but has P3₁21 within 0.1 Å."]}}, "run_times": {"this_calculation": ["The learned potential PET-MAD, first guess at the structure, which DFT may not use (24 atoms): 11 s on 4 vCPUs (Intel Xeon).", "VASP, vdW-DF2 single point, 2 runs (24 atoms, 9 k-points, spin-polarised, light settings): 75 to 80 s each on 32 vCPUs (AMD EPYC).", "The learned potential PET-OMat, finite-difference Hessian to precondition DFT's relaxation, 4 runs (24 atoms): 9 to 16 s each on 4 vCPUs (AMD EPYC), summing to 48 s.", "VASP, vdW-DF2 relaxation, 4 runs (24 atoms): from 5.8 min (9 k-points, 6 steps) to 50 min (32 k-points, 17 steps) on 32 vCPUs (AMD EPYC), summing to 78 min.", "VASP, vdW-DF2 single point with band energies (24 atoms, 32 k-points, bands at 31 k-points): 6.3 min on 32 vCPUs (AMD EPYC).", "Together these used 46 vCPU-hours."]}}